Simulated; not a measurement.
{"formula": "Zn2Ti3O8", "space_group": "P4_332", "property": "point defect", "of": {"defect": "interstitial H"}, "method": {"name": "DD-RSH-CAM supercell at one k-point, with the atoms held where r²SCAN left them after a search in PBEsol, and corrected for its size", "program": "Our DFT code for the hybrid's energies, with VASP 6.6.1 for the search and the defect's orbitals, our DFT code for the band gap and the permittivities, and pydefect 0.10.1 for the correction", "known_error": "This sort of defect wasn't checked systematically, but donors' levels deeper than 0.1 eV were 0.4 eV from measured ones on average, and anion vacancies' 0.2 eV. Those checks against measurement, and any on this hybrid's levels in the notes, took its energies from VASP, and weren't repeated with our DFT code's, which are used here."}, "notes": ["Charges from +1 to −1 were calculated, in a supercell of 104 atoms whose images lie 11.8 Å apart. There, at one mean-value k-point, away from Γ, VASP relaxed twelve defect structures with PBEsol, and then, with r²SCAN, the best at each charge that the defect held. A relaxation stops, often at its first step in the second functional, once it is predicted to gain under 4 meV more in the first or 8 meV in the second, and that gain is counted. One that runs out of steps may have up to 50 meV left. The size correction (after Kumagai and Oba) uses a static permittivity of 23.", "Only its likeliest places were calculated, so a lower one may have been missed. Only the nearest neighbours are listed, so longer bonds may be left out.", "The remaining notes are on the crystal's structure and ground state.", "In a wide-gap oxide of Ti, V, Nb, Ta, Mo or W, the gap in r²SCAN is typically 0 to 15% below the measured edge of absorption, by our tests."], "caution": "Some of these results are doubtful; see the notes after them.", "values": {"host_band_gap_eV": 5.8, "stable_charges": [1, 0], "further_charges_may_be_stable": true, "transition_levels": [{"charges": "+1/0", "above_valence_band_eV": 4.52, "below_conduction_band_eV": 1.28}]}, "structure": {"cell": {"a": 8.375}, "sites": [["Zn", "8c", 0.2565, 0.2565, 0.2565], ["Ti", "12d", 0.125, 0.3628, 0.8872], ["O", "8c", 0.3916, 0.3916, 0.3916], ["O", "24e", 0.1071, 0.1397, 0.3911]], "relaxed_in": "r²SCAN", "starting_structure": "a calculated one from the Open Quantum Materials Database"}, "ground_state": {"method": "r²SCAN", "program": "our DFT code", "energy_above_hull_meV_per_atom": 0, "magnetic_order": "none"}, "notes_on_the_results": {"notes": ["VASP then ran DD-RSH-CAM on four of the defect's structures and on the perfect cell, with the atoms held. Those are the states that were stable in r²SCAN or might become so, and the hybrid hasn't tested any other charge. The valence-band top is the perfect cell's highest level, moved by r²SCAN's step from its k-point to the true top, and the gap of 5.8 eV is DD-RSH-CAM's by our DFT code. DD-RSH-CAM's share of exact exchange falls from 100% at short range to 20% at long range, which is the inverse of the crystal's electronic permittivity, and is half way between at 0.3 Å. Where a band edge is made of d levels whose shell isn't full, DD-RSH-CAM's gap can be far too wide: by 1 to 3 eV in the monoxides from MnO to NiO (Liu et al., 2020, J. Phys.: Condens. Matter 32, 015502). In our tests it is 0.7 eV too wide in TiO₂, whose shell is empty, and in LiCoO₂, whose cobalt has no moment, it is 6.5 eV where HSE06 gives 4.2. Our DFT code then ran each of VASP's DD-RSH-CAM supercells again, with its own PAW files, starting from VASP's spins, and sought no other spin. The hybrid's energies and forces, the potentials for its size corrections and the perfect cell's levels are all our DFT code's. VASP's runs give only the shapes and heights of the defect's orbitals, which decide whether a state counts, and the atoms' shares of the spin.", "As the Fermi level rises through the gap, the defect's charge goes from +1 to 0. (+1/0) lies 4.52 eV above the valence-band top and 1.28 eV below the conduction-band bottom. No negative state was found to be stable in the gap (but no starting structure put a second electron into the first one's distortion).", "Counting from the valence-band top, the study from r²SCAN's energies, in HSE06's gap of 4.4 eV, has (+1/0) at 3.86 eV. That puts (+1/0) 0.56 eV below HSE06's conduction-band bottom. That study's energy at a charge of 0 isn't plain r²SCAN's, whose self-interaction tends to spread a carrier. The trapped electron's energy is taken from its orbital, as calculated in the same structure without that carrier.", "At a charge of +1, it has 1 O at 0.98 Å. At a charge of 0, with one unpaired electron and 94% of the atoms' spin on one Ti, it has 1 O at 0.98 Å.", "At a charge of 0, DD-RSH-CAM leaves a force of 1.0 eV/Å, net of any in the perfect cell, on an atom, so that state might gain up to some tenths of an eV by relaxing. With self-interaction taken out, the study in r²SCAN traps an electron 0.56 eV from the conduction-band bottom, at a charge of 0. Methods can differ by half an eV or more on such a carrier, even on one structure.", "The remaining notes are on the crystal's structure and ground state.", "Learned potentials relaxed some other structures of this formula and put them higher, and DFT didn't calculate them, so one may still be lower."]}, "run_times": {"this_property": ["Our DFT code, r²SCAN DFPT permittivity and Born charges with their ground state (52 atoms, 3×3×3 k-mesh, further k-points of its own for the field's response): 40 s on 16 vCPUs (AMD EPYC).", "Our DFT code, RPA@r²SCAN dielectric matrix at one q-point with its ground state (52 atoms, 1 k-point, 2,451 empty bands, 100 eV screening cutoff): 3.8 min on 16 vCPUs (Intel Xeon).", "Our DFT code, DD-RSH-CAM single point (52 atoms, 3×3×3 k-mesh): 4.3 min on 16 vCPUs (AMD EPYC).", "Our DFT code, DD-RSH-CAM's screened stand-in single point with band energies (52 atoms, 3×3×3 k-mesh, bands at 1 k-point): 5.2 min on 32 vCPUs (Intel Xeon).", "Our DFT code, r²SCAN single point (52 atoms, 3×3×3 k-mesh): 46 s on 4 vCPUs (Intel Xeon Platinum 8259CL).", "Our DFT code, HSE06 single point with band energies (52 atoms, 3×3×3 k-mesh, bands at 1 k-point): 3.3 min on 32 vCPUs (AMD EPYC).", "Our DFT code, r²SCAN single point with band energies (52 atoms, 32 k-points, bands at 4 k-points): 13 s on 16 vCPUs (AMD EPYC).", "Our DFT code, r²SCAN DFPT Γ-point phonons, permittivity and Born charges with their ground state (52 atoms, 3×3×3 k-mesh, further k-points of its own for the field's response): 6.8 min on 4 vCPUs (AMD EPYC 9R45).", "pydefect, finite-size charge corrections, 22 runs: 2 to 3 s each on 4 vCPUs (AMD EPYC), summing to 54 s.", "pydefect, finite-size charge corrections, 2 runs: 2 to 3 s each on 16 vCPUs (AMD EPYC).", "Our DFT code, DD-RSH-CAM single point of a supercell, 5 runs (1 k-point): from 5.3 min (105 atoms) to 48 min (105 atoms, spin-polarised) on 4 vCPUs (Intel Xeon), summing to 1.8 h.", "Its runs, timed or not, include those on the perfect crystal, and the semilocal search for the defect's structures."]}}